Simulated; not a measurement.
{"material": "amorphous Ba₀.₇Mg₀.₃O₁ on 4H-SiC", "family": "amorphous insulators on GaN and silicon carbide", "design": {"channel": "4H-SiC", "host": "Ba", "guest": "Mg", "share": 0.3, "nitrogen": 0}, "what": "one periodic stack of amorphous Ba₀.₇Mg₀.₃O₁ and 4H-SiC(0001), with two interfaces", "formula": "Ba32Mg14C120H24O58Si120", "method": "Quenched from the melt with the learned potential PET-MAD, and partly relaxed in r²SCAN with the channel's inner planes held. The barriers use this stack's line-up, HSE06 edges for the channel, and dielectric-dependent PBE0 edges for the vibrating glass. The channel is two mirrored halves, whose backs are capped with hydrogen and face each other across a gap.", "check_against_measurements": {"summary": "Barriers for holes were compared with 18 photoemission values from three groups, mostly of simple oxides on GaN. A change of insulator within one group's values was 0.63 eV off, against 1.03 eV for predicting no change, but among the metal oxides alone it was hardly better than predicting no change. Barriers for electrons failed the same check (1.6 eV off, no better than no change), and oxynitrides, the interface's own dipole and the other properties are unchecked.", "properties": {"barrier for holes": {"bar": "missed, with an error in a change of 0.63 eV, where 0.5 was allowed and predicting no change gives 1.03", "least_change_taken_as_resolved": "0.65 eV"}}, "failed": {"barrier for electrons": "an error in a change of 1.63 eV, against a bar of 0.50 and 1.60 for predicting no change"}}, "known_limit": "Against 12 measured cases on GaN and SiC, ten of this method's conduction edges were within about 0.8 eV, as often high as low. MgO's was about 3 eV too low, and that of an oxide of Al and Ti 1.5 eV too high. So a change in the barrier for electrons between insulators was no better than predicting none.", "caveats": ["By our own rule, a cell is partly crystallised if its cations' strongest Bragg peak is over half a perfect crystal's. Glassy ones have 0.15 to 0.4 of it, and some lie between.", "The hybrid's gaps of these glasses can miss those of real films by about 2 eV either way. Silica's is 9.9 eV against a measured 8.9 (Afanas'ev and Stesmans, 2000), and MgO's barriers on GaN are 2.3 eV for holes and 0.1 for electrons, against a measured 1.2 and 2.8 (Supardan and colleagues, 2019)."], "quench_ps": 13.8, "partly_crystallised": false, "strongest_bragg_peak_of_the_cations": 0.167, "barriers_ev": {"electrons": 1.368, "holes": -0.311}, "r2scan_gap_at_one_k_point_ev": 0.2, "largest_force_left_ev_angstrom": 0.092, "structure_from_learned_potential": {"lattice_angstrom": [[9.228, 5.328, 0.0], [-9.228, 5.328, 0.0], [0.0, 0.0, 55.554]], "sites_fractional": [["Si", 0.0005, 0.5053, 0.4952], ["Si", 0.1689, 0.8343, 0.4961], ["Si", 0.9938, 0.9978, 0.4955], ["Si", 0.1645, 0.3337, 0.4871], ["Si", 0.332, 0.6678, 0.4944], ["Si", 0.3329, 0.1672, 0.4946], ["Si", 0.4979, 0.4977, 0.4939], ["Si", 0.6658, 0.8376, 0.4867], ["Si", 0.5038, 0.0039, 0.4942], ["Si", 0.665, 0.3345, 0.4945], ["Si", 0.8363, 0.6677, 0.4872], ["Si", 0.8343, 0.1754, 0.4947], ["C", 0.1671, 0.6686, 0.4828], ["C", 0.3333, 0.0009, 0.483], ["C", 0.1625, 0.1639, 0.4829], ["C", 0.334, 0.5013, 0.4821], ["C", 0.4971, 0.8325, 0.4815], ["C", 0.4985, 0.3343, 0.4821], ["C", 0.6662, 0.6674, 0.4826], ["C", 0.8333, 0.0046, 0.4823], ["C", 0.6684, 0.171, 0.4822], ["C", 0.8327, 0.4995, 0.4819], ["C", 0.002, 0.8365, 0.4826], ["C", 0.0005, 0.3387, 0.4819], ["Si", 0.1669, 0.6674, 0.4487], ["Si", 0.3338, 0.0003, 0.4488], ["Si", 0.1661, 0.1654, 0.4479], ["Si", 0.3333, 0.5002, 0.4475], ["Si", 0.4986, 0.8338, 0.4474], ["Si", 0.4995, 0.3324, 0.4483], ["Si", 0.6663, 0.666, 0.447], ["Si", 0.8337, 0.0018, 0.4477], ["Si", 0.6664, 0.1674, 0.4485], ["Si", 0.8335, 0.4993, 0.4476], ["Si", 0.0016, 0.8344, 0.4479], ["Si", 0.9995, 0.3347, 0.4476], ["C", 0.1667, 0.5, 0.4367], ["C", 0.3333, 0.8333, 0.4367], ["C", 0.1667, 1.0, 0.4367], ["C", 0.3333, 0.3333, 0.4367], ["C", 0.5, 0.6667, 0.4367], ["C", 0.5, 0.1667, 0.4367], ["C", 0.6667, 0.5, 0.4367], ["C", 0.8333, 0.8333, 0.4367], ["C", 0.6667, 1.0, 0.4367], ["C", 0.8333, 0.3333, 0.4367], ["C", 0.0, 0.6667, 0.4367], ["C", 0.0, 0.1667, 0.4367], ["Si", 0.1667, 0.5, 0.4026], ["Si", 0.3333, 0.8333, 0.4026], ["Si", 0.1667, 1.0, 0.4026], ["Si", 0.3333, 0.3333, 0.4026], ["Si", 0.5, 0.6667, 0.4026], ["Si", 0.5, 0.1667, 0.4026], ["Si", 0.6667, 0.5, 0.4026], ["Si", 0.8333, 0.8333, 0.4026], ["Si", 0.6667, 1.0, 0.4026], ["Si", 0.8333, 0.3333, 0.4026], ["Si", 0.0, 0.6667, 0.4026], ["Si", 0.0, 0.1667, 0.4026], ["C", 0.1667, 0.6667, 0.3913], ["C", 0.3333, 0.0, 0.3913], ["C", 0.1667, 0.1667, 0.3913], ["C", 0.3333, 0.5, 0.3913], ["C", 0.5, 0.8333, 0.3913], ["C", 0.5, 0.3333, 0.3913], ["C", 0.6667, 0.6667, 0.3913], ["C", 0.8333, 0.0, 0.3913], ["C", 0.6667, 0.1667, 0.3913], ["C", 0.8333, 0.5, 0.3913], ["C", 0.0, 0.8333, 0.3913], ["C", 0.0, 0.3333, 0.3913], ["Si", 0.1667, 0.6667, 0.3573], ["Si", 0.3333, 0.0, 0.3573], ["Si", 0.1667, 0.1667, 0.3573], ["Si", 0.3333, 0.5, 0.3573], ["Si", 0.5, 0.8333, 0.3573], ["Si", 0.5, 0.3333, 0.3573], ["Si", 0.6667, 0.6667, 0.3573], ["Si", 0.8333, 0.0, 0.3573], ["Si", 0.6667, 0.1667, 0.3573], ["Si", 0.8333, 0.5, 0.3573], ["Si", 0.0, 0.8333, 0.3573], ["Si", 0.0, 0.3333, 0.3573], ["C", 1.0, 0.5, 0.3461], ["C", 0.1667, 0.8333, 0.3461], ["C", 0.0, 0.0, 0.3461], ["C", 0.1667, 0.3333, 0.3461], ["C", 0.3333, 0.6667, 0.3461], ["C", 0.3333, 0.1667, 0.3461], ["C", 0.5, 0.5, 0.3461], ["C", 0.6667, 0.8333, 0.3461], ["C", 0.5, 1.0, 0.3461], ["C", 0.6667, 0.3333, 0.3461], ["C", 0.8333, 0.6667, 0.3461], ["C", 0.8333, 0.1667, 0.3461], ["Si", 1.0, 0.5, 0.312], ["Si", 0.1667, 0.8333, 0.312], ["Si", 0.0, 0.0, 0.312], ["Si", 0.1667, 0.3333, 0.312], ["Si", 0.3333, 0.6667, 0.312], ["Si", 0.3333, 0.1667, 0.312], ["Si", 0.5, 0.5, 0.312], ["Si", 0.6667, 0.8333, 0.312], ["Si", 0.5, 1.0, 0.312], ["Si", 0.6667, 0.3333, 0.312], ["Si", 0.8333, 0.6667, 0.312], ["Si", 0.8333, 0.1667, 0.312], ["C", 0.1667, 0.6667, 0.3006], ["C", 0.3333, 0.0, 0.3006], ["C", 0.1667, 0.1667, 0.3006], ["C", 0.3333, 0.5, 0.3006], ["C", 0.5, 0.8333, 0.3006], ["C", 0.5, 0.3333, 0.3006], ["C", 0.6667, 0.6667, 0.3006], ["C", 0.8333, 0.0, 0.3006], ["C", 0.6667, 0.1667, 0.3006], ["C", 0.8333, 0.5, 0.3006], ["C", 0.0, 0.8333, 0.3006], ["C", 0.0, 0.3333, 0.3006], ["H", 0.1667, 0.6667, 0.2814], ["H", 0.3333, 0.0, 0.2814], ["H", 0.1667, 0.1667, 0.2814], ["H", 0.3333, 0.5, 0.2814], ["H", 0.5, 0.8333, 0.2814], ["H", 0.5, 0.3333, 0.2814], ["H", 0.6667, 0.6667, 0.2814], ["H", 0.8333, 0.0, 0.2814], ["H", 0.6667, 0.1667, 0.2814], ["H", 0.8333, 0.5, 0.2814], ["H", 0.0, 0.8333, 0.2814], ["H", 0.0, 0.3333, 0.2814], ["Si", 0.9941, 0.4942, 0.9992], ["Si", 0.1631, 0.8276, 0.9969], ["Si", 0.9995, 0.9975, 0.9976], ["Si", 0.1675, 0.3361, 0.0008], ["Si", 0.3381, 0.6687, 0.9987], ["Si", 0.3277, 0.163, 0.9994], ["Si", 0.4958, 0.4995, 0.9979], ["Si", 0.6655, 0.8338, 0.0073], ["Si", 0.4966, 0.0037, 0.999], ["Si", 0.6646, 0.3355, 0.0081], ["Si", 0.8276, 0.6668, 0.9971], ["Si", 0.8359, 0.1667, 0.9988], ["C", 0.1656, 0.6631, 0.0099], ["C", 0.3291, 0.9971, 0.0106], ["C", 0.163, 0.1645, 0.0112], ["C", 0.3356, 0.5023, 0.0114], ["C", 0.5001, 0.8383, 0.0116], ["C", 0.4959, 0.3336, 0.0112], ["C", 0.6626, 0.6643, 0.0108], ["C", 0.8345, 0.0007, 0.0112], ["C", 0.668, 0.1678, 0.0109], ["C", 0.8319, 0.504, 0.0114], ["C", 0.9967, 0.8303, 0.0095], ["C", 0.9971, 0.331, 0.0116], ["Si", 0.1665, 0.6659, 0.0443], ["Si", 0.3314, 0.9986, 0.0447], ["Si", 0.1656, 0.1652, 0.0449], ["Si", 0.3336, 0.5006, 0.0451], ["Si", 0.4986, 0.8338, 0.0459], ["Si", 0.4979, 0.3333, 0.0459], ["Si", 0.666, 0.6655, 0.0456], ["Si", 0.8352, 0.0013, 0.0457], ["Si", 0.6672, 0.1662, 0.0458], ["Si", 0.8348, 0.5024, 0.0458], ["Si", 0.0001, 0.8331, 0.0441], ["Si", 0.9999, 0.3332, 0.0452], ["C", 0.1667, 0.5, 0.0566], ["C", 0.3333, 0.8333, 0.0566], ["C", 0.1667, 1.0, 0.0566], ["C", 0.3333, 0.3333, 0.0566], ["C", 0.5, 0.6667, 0.0566], ["C", 0.5, 0.1667, 0.0566], ["C", 0.6667, 0.5, 0.0566], ["C", 0.8333, 0.8333, 0.0566], ["C", 0.6667, 1.0, 0.0566], ["C", 0.8333, 0.3333, 0.0566], ["C", 0.0, 0.6667, 0.0566], ["C", 0.0, 0.1667, 0.0566], ["Si", 0.1667, 0.5, 0.0906], ["Si", 0.3333, 0.8333, 0.0906], ["Si", 0.1667, 1.0, 0.0906], ["Si", 0.3333, 0.3333, 0.0906], ["Si", 0.5, 0.6667, 0.0906], ["Si", 0.5, 0.1667, 0.0906], ["Si", 0.6667, 0.5, 0.0906], ["Si", 0.8333, 0.8333, 0.0906], ["Si", 0.6667, 1.0, 0.0906], ["Si", 0.8333, 0.3333, 0.0906], ["Si", 0.0, 0.6667, 0.0906], ["Si", 0.0, 0.1667, 0.0906], ["C", 0.1667, 0.6667, 0.102], ["C", 0.3333, 0.0, 0.102], ["C", 0.1667, 0.1667, 0.102], ["C", 0.3333, 0.5, 0.102], ["C", 0.5, 0.8333, 0.102], ["C", 0.5, 0.3333, 0.102], ["C", 0.6667, 0.6667, 0.102], ["C", 0.8333, 0.0, 0.102], ["C", 0.6667, 0.1667, 0.102], ["C", 0.8333, 0.5, 0.102], ["C", 0.0, 0.8333, 0.102], ["C", 0.0, 0.3333, 0.102], ["Si", 0.1667, 0.6667, 0.136], ["Si", 0.3333, 0.0, 0.136], ["Si", 0.1667, 0.1667, 0.136], ["Si", 0.3333, 0.5, 0.136], ["Si", 0.5, 0.8333, 0.136], ["Si", 0.5, 0.3333, 0.136], ["Si", 0.6667, 0.6667, 0.136], ["Si", 0.8333, 0.0, 0.136], ["Si", 0.6667, 0.1667, 0.136], ["Si", 0.8333, 0.5, 0.136], ["Si", 0.0, 0.8333, 0.136], ["Si", 0.0, 0.3333, 0.136], ["C", 1.0, 0.5, 0.1472], ["C", 0.1667, 0.8333, 0.1472], ["C", 0.0, 0.0, 0.1472], ["C", 0.1667, 0.3333, 0.1472], ["C", 0.3333, 0.6667, 0.1472], ["C", 0.3333, 0.1667, 0.1472], ["C", 0.5, 0.5, 0.1472], ["C", 0.6667, 0.8333, 0.1472], ["C", 0.5, 1.0, 0.1472], ["C", 0.6667, 0.3333, 0.1472], ["C", 0.8333, 0.6667, 0.1472], ["C", 0.8333, 0.1667, 0.1472], ["Si", 1.0, 0.5, 0.1813], ["Si", 0.1667, 0.8333, 0.1813], ["Si", 0.0, 0.0, 0.1813], ["Si", 0.1667, 0.3333, 0.1813], ["Si", 0.3333, 0.6667, 0.1813], ["Si", 0.3333, 0.1667, 0.1813], ["Si", 0.5, 0.5, 0.1813], ["Si", 0.6667, 0.8333, 0.1813], ["Si", 0.5, 1.0, 0.1813], ["Si", 0.6667, 0.3333, 0.1813], ["Si", 0.8333, 0.6667, 0.1813], ["Si", 0.8333, 0.1667, 0.1813], ["C", 0.1667, 0.6667, 0.1926], ["C", 0.3333, 0.0, 0.1926], ["C", 0.1667, 0.1667, 0.1926], ["C", 0.3333, 0.5, 0.1926], ["C", 0.5, 0.8333, 0.1926], ["C", 0.5, 0.3333, 0.1926], ["C", 0.6667, 0.6667, 0.1926], ["C", 0.8333, 0.0, 0.1926], ["C", 0.6667, 0.1667, 0.1926], ["C", 0.8333, 0.5, 0.1926], ["C", 0.0, 0.8333, 0.1926], ["C", 0.0, 0.3333, 0.1926], ["H", 0.1667, 0.6667, 0.2119], ["H", 0.3333, 0.0, 0.2119], ["H", 0.1667, 0.1667, 0.2119], ["H", 0.3333, 0.5, 0.2119], ["H", 0.5, 0.8333, 0.2119], ["H", 0.5, 0.3333, 0.2119], ["H", 0.6667, 0.6667, 0.2119], ["H", 0.8333, 0.0, 0.2119], ["H", 0.6667, 0.1667, 0.2119], ["H", 0.8333, 0.5, 0.2119], ["H", 0.0, 0.8333, 0.2119], ["H", 0.0, 0.3333, 0.2119], ["O", 0.185, 0.7774, 0.9118], ["Ba", 0.9278, 0.7845, 0.5569], ["O", 0.9957, 0.42, 0.596], ["O", 0.1505, 0.2681, 0.9274], ["Ba", 0.7742, 0.3552, 0.5673], ["O", 0.5612, 0.7504, 0.7366], ["O", 0.8452, 0.8446, 0.7071], ["O", 0.3333, 0.6604, 0.6082], ["O", 0.5175, 0.9937, 0.5225], ["O", 0.4577, 0.3368, 0.9248], ["O", 0.5011, 0.5051, 0.5229], ["O", 0.7323, 0.2226, 0.6514], ["O", 0.5259, 0.5126, 0.6962], ["Mg", 0.6582, 0.675, 0.8825], ["Ba", 0.7907, 0.4768, 0.6377], ["Mg", 0.5878, 0.9051, 0.8335], ["O", 0.9712, 0.0662, 0.6502], ["O", 0.7721, 0.5104, 0.9218], ["Ba", 0.9633, 0.1606, 0.7913], ["O", 0.9115, 0.0037, 0.5794], ["O", 0.663, 0.3486, 0.5232], ["Ba", 0.9091, 0.9122, 0.8437], ["O", 0.3438, 0.6647, 0.523], ["O", 0.9774, 0.9862, 0.5239], ["Ba", 0.9229, 0.2254, 0.6799], ["O", 0.4703, 0.9802, 0.8489], ["Mg", 0.6101, 0.5355, 0.9374], ["Mg", 0.4314, 0.7768, 0.6381], ["O", 0.2217, 0.3764, 0.6714], ["O", 0.8355, 0.1553, 0.9695], ["O", 0.5173, 0.4604, 0.8692], ["Ba", 0.3203, 0.4345, 0.8978], ["Mg", 0.5264, 0.821, 0.594], ["Ba", 0.3333, 0.0202, 0.9362], ["Ba", 0.0746, 0.9406, 0.6784], ["O", 0.1315, 0.157, 0.8252], ["O", 0.265, 0.4606, 0.5657], ["Mg", 0.4976, 0.3401, 0.5388], ["Mg", 0.2957, 0.7953, 0.8364], ["Ba", 0.1286, 0.7229, 0.6174], ["O", 0.5097, 0.0173, 0.9704], ["O", 0.4491, 0.7646, 0.6723], ["O", 0.5969, 0.0269, 0.5831], ["Ba", 0.7229, 0.968, 0.548], ["Ba", 0.3932, 0.5497, 0.8359], ["O", 0.172, 0.3437, 0.9719], ["Ba", 0.8169, 0.1335, 0.615], ["Ba", 0.9483, 0.7802, 0.9309], ["O", 0.2193, 0.2884, 0.6115], ["Ba", 0.5148, 0.0388, 0.6766], ["O", 0.3096, 0.1707, 0.6599], ["Mg", 0.428, 0.591, 0.5464], ["O", 0.9627, 0.4721, 0.9709], ["O", 0.9861, 0.5042, 0.5237], ["Ba", 0.339, 0.5844, 0.7028], ["O", 0.869, 0.767, 0.8824], ["O", 0.3714, 0.6894, 0.9703], ["Ba", 0.4589, 0.8553, 0.8877], ["O", 0.3637, 0.9168, 0.6363], ["Mg", 0.019, 0.1831, 0.9539], ["O", 0.3329, 0.1749, 0.9708], ["O", 0.5617, 0.4689, 0.6425], ["Ba", 0.7057, 0.2927, 0.9505], ["Mg", 0.1719, 0.2321, 0.6453], ["O", 0.1473, 0.881, 0.5828], ["O", 0.4936, 0.4894, 0.9689], ["O", 0.4191, 0.7649, 0.8131], ["Mg", 0.3197, 0.3212, 0.9513], ["O", 0.8031, 0.5835, 0.5908], ["Ba", 0.6174, 0.8868, 0.947], ["O", 0.572, 0.6703, 0.916], ["O", 0.7141, 0.0535, 0.7015], ["O", 0.987, 0.0009, 0.9686], ["O", 0.4855, 0.2852, 0.5716], ["O", 0.144, 0.849, 0.8413], ["Ba", 0.6184, 0.3294, 0.8917], ["O", 0.8199, 0.0262, 0.7569], ["Ba", 0.3167, 0.111, 0.84], ["Ba", 0.0321, 0.6615, 0.875], ["Mg", 0.1938, 0.4498, 0.6], ["O", 0.7987, 0.6521, 0.9687], ["O", 0.8541, 0.1924, 0.5232], ["Mg", 0.4187, 0.382, 0.6691], ["O", 0.16, 0.8297, 0.5248], ["Ba", 0.6801, 0.7524, 0.6684], ["O", 0.7559, 0.9874, 0.8131], ["O", 0.3313, 0.1788, 0.5235], ["O", 0.6291, 0.8354, 0.6244], ["O", 0.6125, 0.7839, 0.8581], ["Ba", 0.1546, 0.6192, 0.5569], ["O", 0.1607, 0.8194, 0.968], ["O", 0.2567, 0.6355, 0.8603], ["O", 0.5698, 0.7228, 0.5681], ["Ba", 0.5156, 0.5104, 0.5987], ["Ba", 0.3802, 0.0122, 0.5576], ["Ba", 0.5746, 0.8894, 0.7743], ["O", 0.9566, 0.7383, 0.6506], ["Ba", 0.4031, 0.1458, 0.62], ["O", 0.5863, 0.076, 0.9192], ["Ba", 0.1632, 0.5862, 0.9428], ["Ba", 0.1536, 0.1866, 0.5648], ["Mg", 0.7487, 0.9404, 0.7249], ["Ba", 0.691, 0.6231, 0.7297], ["Ba", 0.8783, 0.8523, 0.6152]]}, "structure_after_r2scan": {"lattice_angstrom": [[9.228, 5.328, 0.0], [-9.228, 5.328, 0.0], [0.0, 0.0, 55.554]], "sites_fractional": [["Si", 0.0016, 0.5054, 0.4955], ["Si", 0.1719, 0.8336, 0.4961], ["Si", 0.9956, 0.9966, 0.4955], ["Si", 0.1653, 0.3328, 0.4878], ["Si", 0.3324, 0.6661, 0.495], ["Si", 0.3343, 0.1656, 0.4948], ["Si", 0.4981, 0.4948, 0.494], ["Si", 0.6661, 0.837, 0.4871], ["Si", 0.507, 0.0031, 0.4945], ["Si", 0.6658, 0.333, 0.4942], ["Si", 0.8374, 0.6672, 0.4871], ["Si", 0.8354, 0.1751, 0.4952], ["C", 0.1685, 0.6676, 0.4828], ["C", 0.3357, 0.0004, 0.4831], ["C", 0.1641, 0.1636, 0.4829], ["C", 0.3347, 0.5001, 0.4823], ["C", 0.4974, 0.8309, 0.4815], ["C", 0.4994, 0.3328, 0.4819], ["C", 0.6665, 0.6666, 0.4826], ["C", 0.834, 0.0037, 0.4824], ["C", 0.6697, 0.1703, 0.482], ["C", 0.8335, 0.4993, 0.4818], ["C", 0.0035, 0.8353, 0.4825], ["C", 0.0015, 0.3381, 0.4821], ["Si", 0.1673, 0.667, 0.449], ["Si", 0.3345, 0.0002, 0.4491], ["Si", 0.1663, 0.1655, 0.4481], ["Si", 0.333, 0.4997, 0.4478], ["Si", 0.4986, 0.8335, 0.4476], ["Si", 0.4992, 0.3319, 0.4484], ["Si", 0.6662, 0.6658, 0.447], ["Si", 0.8334, 0.0015, 0.448], ["Si", 0.6665, 0.1673, 0.4486], ["Si", 0.8339, 0.4995, 0.4477], ["Si", 0.0017, 0.8339, 0.448], ["Si", 0.9999, 0.3348, 0.448], ["C", 0.1667, 0.5, 0.4367], ["C", 0.3333, 0.8333, 0.4367], ["C", 0.1667, 1.0, 0.4367], ["C", 0.3333, 0.3333, 0.4367], ["C", 0.5, 0.6667, 0.4367], ["C", 0.5, 0.1667, 0.4367], ["C", 0.6667, 0.5, 0.4367], ["C", 0.8333, 0.8333, 0.4367], ["C", 0.6667, 1.0, 0.4367], ["C", 0.8333, 0.3333, 0.4367], ["C", 0.0, 0.6667, 0.4367], ["C", 0.0, 0.1667, 0.4367], ["Si", 0.1667, 0.5, 0.4026], ["Si", 0.3333, 0.8333, 0.4026], ["Si", 0.1667, 1.0, 0.4026], ["Si", 0.3333, 0.3333, 0.4026], ["Si", 0.5, 0.6667, 0.4026], ["Si", 0.5, 0.1667, 0.4026], ["Si", 0.6667, 0.5, 0.4026], ["Si", 0.8333, 0.8333, 0.4026], ["Si", 0.6667, 1.0, 0.4026], ["Si", 0.8333, 0.3333, 0.4026], ["Si", 0.0, 0.6667, 0.4026], ["Si", 0.0, 0.1667, 0.4026], ["C", 0.1667, 0.6667, 0.3913], ["C", 0.3333, 0.0, 0.3913], ["C", 0.1667, 0.1667, 0.3913], ["C", 0.3333, 0.5, 0.3913], ["C", 0.5, 0.8333, 0.3913], ["C", 0.5, 0.3333, 0.3913], ["C", 0.6667, 0.6667, 0.3913], ["C", 0.8333, 0.0, 0.3913], ["C", 0.6667, 0.1667, 0.3913], ["C", 0.8333, 0.5, 0.3913], ["C", 0.0, 0.8333, 0.3913], ["C", 0.0, 0.3333, 0.3913], ["Si", 0.1667, 0.6667, 0.3573], ["Si", 0.3333, 0.0, 0.3573], ["Si", 0.1667, 0.1667, 0.3573], ["Si", 0.3333, 0.5, 0.3573], ["Si", 0.5, 0.8333, 0.3573], ["Si", 0.5, 0.3333, 0.3573], ["Si", 0.6667, 0.6667, 0.3573], ["Si", 0.8333, 0.0, 0.3573], ["Si", 0.6667, 0.1667, 0.3573], ["Si", 0.8333, 0.5, 0.3573], ["Si", 0.0, 0.8333, 0.3573], ["Si", 0.0, 0.3333, 0.3573], ["C", 1.0, 0.5, 0.3461], ["C", 0.1667, 0.8333, 0.3461], ["C", 0.0, 0.0, 0.3461], ["C", 0.1667, 0.3333, 0.3461], ["C", 0.3333, 0.6667, 0.3461], ["C", 0.3333, 0.1667, 0.3461], ["C", 0.5, 0.5, 0.3461], ["C", 0.6667, 0.8333, 0.3461], ["C", 0.5, 1.0, 0.3461], ["C", 0.6667, 0.3333, 0.3461], ["C", 0.8333, 0.6667, 0.3461], ["C", 0.8333, 0.1667, 0.3461], ["Si", 1.0, 0.5, 0.312], ["Si", 0.1667, 0.8333, 0.312], ["Si", 0.0, 0.0, 0.312], ["Si", 0.1667, 0.3333, 0.312], ["Si", 0.3333, 0.6667, 0.312], ["Si", 0.3333, 0.1667, 0.312], ["Si", 0.5, 0.5, 0.312], ["Si", 0.6667, 0.8333, 0.312], ["Si", 0.5, 1.0, 0.312], ["Si", 0.6667, 0.3333, 0.312], ["Si", 0.8333, 0.6667, 0.312], ["Si", 0.8333, 0.1667, 0.312], ["C", 0.1667, 0.6667, 0.3006], ["C", 0.3333, 0.0, 0.3006], ["C", 0.1667, 0.1667, 0.3006], ["C", 0.3333, 0.5, 0.3006], ["C", 0.5, 0.8333, 0.3006], ["C", 0.5, 0.3333, 0.3006], ["C", 0.6667, 0.6667, 0.3006], ["C", 0.8333, 0.0, 0.3006], ["C", 0.6667, 0.1667, 0.3006], ["C", 0.8333, 0.5, 0.3006], ["C", 0.0, 0.8333, 0.3006], ["C", 0.0, 0.3333, 0.3006], ["H", 0.1667, 0.6667, 0.2814], ["H", 0.3333, 0.0, 0.2814], ["H", 0.1667, 0.1667, 0.2814], ["H", 0.3333, 0.5, 0.2814], ["H", 0.5, 0.8333, 0.2814], ["H", 0.5, 0.3333, 0.2814], ["H", 0.6667, 0.6667, 0.2814], ["H", 0.8333, 0.0, 0.2814], ["H", 0.6667, 0.1667, 0.2814], ["H", 0.8333, 0.5, 0.2814], ["H", 0.0, 0.8333, 0.2814], ["H", 0.0, 0.3333, 0.2814], ["Si", 0.9971, 0.4954, 0.999], ["Si", 0.1641, 0.828, 0.9972], ["Si", 1.0, 0.9967, 0.9977], ["Si", 0.1686, 0.3347, 0.0009], ["Si", 0.3379, 0.6675, 0.9988], ["Si", 0.3285, 0.1618, 0.9992], ["Si", 0.4964, 0.4985, 0.9978], ["Si", 0.6657, 0.8324, 0.0074], ["Si", 0.4975, 0.0024, 0.9995], ["Si", 0.6658, 0.3351, 0.0078], ["Si", 0.8286, 0.666, 0.9974], ["Si", 0.8376, 0.1671, 0.9991], ["C", 0.1667, 0.6636, 0.0101], ["C", 0.3301, 0.9968, 0.0108], ["C", 0.1641, 0.1637, 0.0112], ["C", 0.336, 0.5013, 0.0114], ["C", 0.5003, 0.8366, 0.0118], ["C", 0.4969, 0.3326, 0.0111], ["C", 0.6631, 0.6635, 0.0109], ["C", 0.8343, 0.9996, 0.0112], ["C", 0.6688, 0.1676, 0.0112], ["C", 0.8333, 0.5029, 0.0113], ["C", 0.9976, 0.8301, 0.0097], ["C", 0.9992, 0.3316, 0.0116], ["Si", 0.1667, 0.6655, 0.0442], ["Si", 0.3315, 0.9987, 0.0446], ["Si", 0.1658, 0.1648, 0.0448], ["Si", 0.3337, 0.5004, 0.0449], ["Si", 0.4986, 0.8334, 0.0459], ["Si", 0.4978, 0.333, 0.0457], ["Si", 0.6658, 0.6653, 0.0456], ["Si", 0.8351, 0.0009, 0.0457], ["Si", 0.6673, 0.1664, 0.0458], ["Si", 0.835, 0.502, 0.0457], ["Si", 0.0001, 0.833, 0.044], ["Si", 0.0002, 0.3334, 0.0451], ["C", 0.1667, 0.5, 0.0566], ["C", 0.3333, 0.8333, 0.0566], ["C", 0.1667, 1.0, 0.0566], ["C", 0.3333, 0.3333, 0.0566], ["C", 0.5, 0.6667, 0.0566], ["C", 0.5, 0.1667, 0.0566], ["C", 0.6667, 0.5, 0.0566], ["C", 0.8333, 0.8333, 0.0566], ["C", 0.6667, 1.0, 0.0566], ["C", 0.8333, 0.3333, 0.0566], ["C", 0.0, 0.6667, 0.0566], ["C", 0.0, 0.1667, 0.0566], ["Si", 0.1667, 0.5, 0.0906], ["Si", 0.3333, 0.8333, 0.0906], ["Si", 0.1667, 1.0, 0.0906], ["Si", 0.3333, 0.3333, 0.0906], ["Si", 0.5, 0.6667, 0.0906], ["Si", 0.5, 0.1667, 0.0906], ["Si", 0.6667, 0.5, 0.0906], ["Si", 0.8333, 0.8333, 0.0906], ["Si", 0.6667, 1.0, 0.0906], ["Si", 0.8333, 0.3333, 0.0906], ["Si", 0.0, 0.6667, 0.0906], ["Si", 0.0, 0.1667, 0.0906], ["C", 0.1667, 0.6667, 0.102], ["C", 0.3333, 0.0, 0.102], ["C", 0.1667, 0.1667, 0.102], ["C", 0.3333, 0.5, 0.102], ["C", 0.5, 0.8333, 0.102], ["C", 0.5, 0.3333, 0.102], ["C", 0.6667, 0.6667, 0.102], ["C", 0.8333, 0.0, 0.102], ["C", 0.6667, 0.1667, 0.102], ["C", 0.8333, 0.5, 0.102], ["C", 0.0, 0.8333, 0.102], ["C", 0.0, 0.3333, 0.102], ["Si", 0.1667, 0.6667, 0.136], ["Si", 0.3333, 0.0, 0.136], ["Si", 0.1667, 0.1667, 0.136], ["Si", 0.3333, 0.5, 0.136], ["Si", 0.5, 0.8333, 0.136], ["Si", 0.5, 0.3333, 0.136], ["Si", 0.6667, 0.6667, 0.136], ["Si", 0.8333, 0.0, 0.136], ["Si", 0.6667, 0.1667, 0.136], ["Si", 0.8333, 0.5, 0.136], ["Si", 0.0, 0.8333, 0.136], ["Si", 0.0, 0.3333, 0.136], ["C", 1.0, 0.5, 0.1472], ["C", 0.1667, 0.8333, 0.1472], ["C", 0.0, 0.0, 0.1472], ["C", 0.1667, 0.3333, 0.1472], ["C", 0.3333, 0.6667, 0.1472], ["C", 0.3333, 0.1667, 0.1472], ["C", 0.5, 0.5, 0.1472], ["C", 0.6667, 0.8333, 0.1472], ["C", 0.5, 1.0, 0.1472], ["C", 0.6667, 0.3333, 0.1472], ["C", 0.8333, 0.6667, 0.1472], ["C", 0.8333, 0.1667, 0.1472], ["Si", 1.0, 0.5, 0.1813], ["Si", 0.1667, 0.8333, 0.1813], ["Si", 0.0, 0.0, 0.1813], ["Si", 0.1667, 0.3333, 0.1813], ["Si", 0.3333, 0.6667, 0.1813], ["Si", 0.3333, 0.1667, 0.1813], ["Si", 0.5, 0.5, 0.1813], ["Si", 0.6667, 0.8333, 0.1813], ["Si", 0.5, 1.0, 0.1813], ["Si", 0.6667, 0.3333, 0.1813], ["Si", 0.8333, 0.6667, 0.1813], ["Si", 0.8333, 0.1667, 0.1813], ["C", 0.1667, 0.6667, 0.1926], ["C", 0.3333, 0.0, 0.1926], ["C", 0.1667, 0.1667, 0.1926], ["C", 0.3333, 0.5, 0.1926], ["C", 0.5, 0.8333, 0.1926], ["C", 0.5, 0.3333, 0.1926], ["C", 0.6667, 0.6667, 0.1926], ["C", 0.8333, 0.0, 0.1926], ["C", 0.6667, 0.1667, 0.1926], ["C", 0.8333, 0.5, 0.1926], ["C", 0.0, 0.8333, 0.1926], ["C", 0.0, 0.3333, 0.1926], ["H", 0.1667, 0.6667, 0.2119], ["H", 0.3333, 0.0, 0.2119], ["H", 0.1667, 0.1667, 0.2119], ["H", 0.3333, 0.5, 0.2119], ["H", 0.5, 0.8333, 0.2119], ["H", 0.5, 0.3333, 0.2119], ["H", 0.6667, 0.6667, 0.2119], ["H", 0.8333, 0.0, 0.2119], ["H", 0.6667, 0.1667, 0.2119], ["H", 0.8333, 0.5, 0.2119], ["H", 0.0, 0.8333, 0.2119], ["H", 0.0, 0.3333, 0.2119], ["O", 0.2082, 0.7635, 0.9121], ["Ba", 0.9393, 0.7663, 0.5553], ["O", 0.0195, 0.4111, 0.5987], ["O", 0.1516, 0.2834, 0.9271], ["Ba", 0.7758, 0.3277, 0.5651], ["O", 0.6298, 0.7209, 0.7381], ["O", 0.9089, 0.8159, 0.7091], ["O", 0.3685, 0.6429, 0.6097], ["O", 0.5294, 0.9927, 0.5223], ["O", 0.4576, 0.3297, 0.9245], ["O", 0.5044, 0.5, 0.5229], ["O", 0.7696, 0.2064, 0.6512], ["O", 0.5829, 0.4921, 0.6947], ["Mg", 0.6903, 0.6767, 0.8836], ["Ba", 0.8455, 0.4633, 0.634], ["Mg", 0.6248, 0.9081, 0.8336], ["O", 0.0141, 0.0472, 0.6504], ["O", 0.7729, 0.4965, 0.9223], ["Ba", 0.0074, 0.1608, 0.7918], ["O", 0.9303, 0.9882, 0.5792], ["O", 0.6654, 0.3451, 0.5228], ["Ba", 0.9449, 0.9192, 0.8456], ["O", 0.3432, 0.6601, 0.5235], ["O", 0.9791, 0.9804, 0.5237], ["Ba", 0.9732, 0.2147, 0.6791], ["O", 0.4963, 0.9705, 0.8492], ["Mg", 0.6126, 0.5298, 0.9367], ["Mg", 0.4794, 0.7506, 0.6396], ["O", 0.2708, 0.3549, 0.6718], ["O", 0.8392, 0.1568, 0.9699], ["O", 0.5549, 0.4721, 0.8703], ["Ba", 0.3265, 0.4181, 0.894], ["Mg", 0.558, 0.812, 0.5947], ["Ba", 0.3409, 0.0066, 0.9368], ["Ba", 0.127, 0.9283, 0.6784], ["O", 0.1667, 0.1466, 0.8261], ["O", 0.272, 0.4469, 0.5652], ["Mg", 0.5017, 0.3338, 0.5391], ["Mg", 0.3285, 0.7752, 0.8367], ["Ba", 0.1905, 0.7343, 0.6199], ["O", 0.5142, 0.015, 0.9709], ["O", 0.5009, 0.7404, 0.6738], ["O", 0.6215, 0.0195, 0.5842], ["Ba", 0.7445, 0.963, 0.5485], ["Ba", 0.4472, 0.5516, 0.8355], ["O", 0.174, 0.3399, 0.9721], ["Ba", 0.8625, 0.1225, 0.6149], ["Ba", 0.9586, 0.7613, 0.9318], ["O", 0.2392, 0.2772, 0.6112], ["Ba", 0.569, 0.0119, 0.6783], ["O", 0.3527, 0.1495, 0.6582], ["Mg", 0.4326, 0.587, 0.5465], ["O", 0.9701, 0.477, 0.9705], ["O", 0.9849, 0.5057, 0.5237], ["Ba", 0.3946, 0.5557, 0.7036], ["O", 0.9032, 0.7675, 0.8843], ["O", 0.372, 0.6882, 0.9705], ["Ba", 0.4887, 0.8483, 0.8881], ["O", 0.4253, 0.9024, 0.6382], ["Mg", 0.0207, 0.1823, 0.9537], ["O", 0.3333, 0.1714, 0.9705], ["O", 0.6032, 0.4323, 0.6397], ["Ba", 0.7064, 0.2892, 0.9516], ["Mg", 0.2156, 0.2128, 0.6445], ["O", 0.1578, 0.8495, 0.5822], ["O", 0.4945, 0.4871, 0.9688], ["O", 0.4593, 0.7616, 0.813], ["Mg", 0.3225, 0.3188, 0.9507], ["O", 0.8161, 0.5586, 0.5865], ["Ba", 0.6279, 0.8846, 0.9479], ["O", 0.5948, 0.6767, 0.9162], ["O", 0.7775, 0.0204, 0.7007], ["O", 0.9868, 0.0004, 0.9687], ["O", 0.4974, 0.2661, 0.571], ["O", 0.1729, 0.8259, 0.838], ["Ba", 0.623, 0.3136, 0.8918], ["O", 0.8784, 0.0156, 0.7577], ["Ba", 0.3471, 0.0743, 0.8273], ["Ba", 0.0627, 0.6599, 0.8744], ["Mg", 0.2178, 0.4397, 0.6008], ["O", 0.7977, 0.6493, 0.9692], ["O", 0.8557, 0.1923, 0.5232], ["Mg", 0.4693, 0.3614, 0.6677], ["O", 0.1656, 0.8298, 0.5246], ["Ba", 0.7419, 0.7458, 0.6697], ["O", 0.798, 0.9925, 0.8141], ["O", 0.3343, 0.1748, 0.5236], ["O", 0.6697, 0.8112, 0.6236], ["O", 0.6524, 0.7883, 0.8583], ["Ba", 0.1453, 0.5935, 0.5595], ["O", 0.1623, 0.8216, 0.9684], ["O", 0.2934, 0.6207, 0.8611], ["O", 0.5858, 0.7158, 0.5667], ["Ba", 0.5432, 0.4991, 0.599], ["Ba", 0.3894, 0.9952, 0.5579], ["Ba", 0.6321, 0.8615, 0.7739], ["O", 0.997, 0.7229, 0.6502], ["Ba", 0.4912, 0.1473, 0.6226], ["O", 0.5998, 0.0709, 0.9205], ["Ba", 0.1711, 0.56, 0.9415], ["Ba", 0.1794, 0.1738, 0.5672], ["Mg", 0.8166, 0.9168, 0.7257], ["Ba", 0.7507, 0.5876, 0.7283], ["Ba", 0.9208, 0.837, 0.6146]]}, "definitions": "The barrier for holes is the channel's valence edge less the insulator's, and that for electrons is the insulator's conduction edge less the channel's. By our own rule, the glass's valence edge passes over one filled level for every 20 anions, which in oxides usually puts it 0.2 to 0.7 eV under the highest, and with nitrogen can put it further. Its conduction edge passes over up to as many empty levels that are spread over fewer than ten atoms.", "run_times": ["r²SCAN and HSE06 on the channel's crystal (8 atoms): 8 s on 16 vCPUs (Intel Xeon).", "melt, quench and vibrations of the glass with PET-MAD, 6 runs (100 atoms): 1,374 to 1,744 s each on 4 vCPUs (AMD EPYC).", "r²SCAN relaxation of the glass in the DFT code, 6 runs (100 atoms): 311 to 1,390 s each on 16 vCPUs (AMD EPYC, Intel Xeon).", "levels of the glass in the DFT code, once with HSE06 and twice with dielectric-dependent PBE0, 6 runs (100 atoms): 330 to 751 s each on 16 vCPUs (AMD EPYC, Intel Xeon).", "melt and quench of the insulator on the channel with PET-MAD, 10 runs (272 atoms): 622 to 1,940 s each on 16 vCPUs (AMD EPYC, Intel Xeon).", "r²SCAN relaxation of the stack in the DFT code, 10 runs (368 atoms): 231 to 931 s each on 16 vCPUs (AMD EPYC, Intel Xeon)."]}